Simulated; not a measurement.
{"formula": "Pb5MnSb2O11", "space_group": "Cmcm", "property": "orbital make-up of the electronic states", "method": {"name": "r²SCAN+U (U = 1.7 eV on Mn), with Löwdin's projections of the states", "program": "our DFT code", "known_error": "In our tests on eleven compounds of Cr to Ni, VASP's U, which acts on other orbitals than our DFT code's, gave the d states 1 to 9 points more of the valence edge, in one made the lowest empty state another band's, and moved the d states' centre up by up to 0.4 eV and the anion's p down by up to 0.6 in the five where those were compared, while another choice of orbitals often changes a share by 10 to 60% of itself."}, "notes": ["Our DFT code projects the states on free atoms' orbitals, made orthogonal by Löwdin's method, and our own script averages over energy, so counts and shares are approximate.", "A shell's centre is the mean energy of the middle 80% of its filled states, over all its element's atoms, and its marks are the means around their 10% and 90% points. Its count includes its share of the bonds, so a formally empty shell has one too.", "What a shell has below the lowest energy that is counted, as in the 2s bands of N, O and F, is left out, so its count can be short.", "Energies are from the valence-band top, and states are counted down to −12 eV, or −17 for Pb 6s and Sb 5s. A shell may have gaps between its marks, so its centre is a mean and needn't be a level. Weight in a distant band can pull a mark far out, and the centre too.", "The U lowers the filled states of the shell that it acts on and raises the empty ones, so these figures depend on its size.", "The shares of the highest filled and the lowest empty state are means over any states that are degenerate with them. Those within 0.3 eV can differ, since a flatter band nearby can outweigh that state.", "The rest of the states lies in shells that aren't named, such as most elements' outer s, or in no orbital, as between the atoms. Most metals' empty p shells aren't projected on, so their neighbours' counts and shares take in part of that weight.", "These states are calculated without spin–orbit coupling, which would split Pb 6p and Sb 5p.", "The remaining notes are on the crystal's structure and ground state.", "In our tests on oxides of divalent Mn or Ni, the gap in r²SCAN with a U was mostly too narrow, by up to 1.8 eV.", "r²SCAN+U can choose the wrong magnetic order, or give one to a crystal that really has none."], "structure": {"cell": {"a": 9.113, "b": 11.569, "c": 10.98}, "sites": [["Pb", "4c", 0, 0.0015, 0.25], ["Pb", "8f", 0, 0.221, 0.0242], ["Pb", "8g", 0.2261, 0.7178, 0.25], ["Mn", "4c", 0, 0.4182, 0.25], ["Sb", "8e", 0.3251, 0, 0], ["O", "4c", 0, 0.201, 0.25], ["O", "8f", 0, 0.4387, 0.6016], ["O", "16h", 0.1611, 0.3622, 0.1081], ["O", "16h", 0.1844, 0.0774, 0.1074]], "relaxed_in": "r²SCAN+U (U = 1.7 eV on Mn)", "starting_structure": "a measured one from the Crystallography Open Database"}, "values": {"filled_shells": {"Pb 6s": {"electrons_per_atom": 1.8, "centre_eV": -6.13, "lower_mark_eV": -8.3, "upper_mark_eV": -1.1}, "Pb 6p": {"electrons_per_atom": 1.1, "centre_eV": -3.39, "lower_mark_eV": -6.4, "upper_mark_eV": -1.2}, "Mn 3d": {"electrons_per_atom": 5.2, "centre_eV": -2.2, "lower_mark_eV": -4.1, "upper_mark_eV": -0.3}, "Sb 5s": {"electrons_per_atom": 0.7, "centre_eV": -8.58, "lower_mark_eV": -9.5, "upper_mark_eV": -6.5}, "Sb 5p": {"electrons_per_atom": 1.1, "centre_eV": -5.12, "lower_mark_eV": -6.5, "upper_mark_eV": -3.2}, "O 2p": {"electrons_per_atom": 5.0, "centre_eV": -3.03, "lower_mark_eV": -6.4, "upper_mark_eV": -1.2}}, "shares_within_0.3_eV_of_the_valence_band_top_percent": {"O 2p": 50, "Mn 3d": 44, "Pb 6p": 2, "Pb 6s": 1, "the rest": 3}, "shares_within_0.3_eV_of_the_conduction_band_bottom_percent": {"Pb 6p": 52, "Sb 5s": 13, "O 2p": 12, "Pb 6s": 3, "Mn 3d": 1, "Sb 5p": 1, "the rest": 18}, "shares_of_the_highest_filled_state_percent": {"O 2p": 52, "Mn 3d": 41, "Pb 6p": 2, "Pb 6s": 2, "the rest": 2}, "shares_of_the_lowest_empty_state_percent": {"Pb 6p": 54, "Sb 5s": 13, "O 2p": 9, "Pb 6s": 2, "Mn 3d": 2, "Sb 5p": 2, "the rest": 19}}, "ground_state": {"method": "r²SCAN+U", "program": "our DFT code", "energy_above_hull_meV_per_atom": 0, "magnetic_order": "antiferromagnetic"}, "run_times": {"this_property": ["Our DFT code, r²SCAN+U single point with density of states (38 atoms, 48 k-points, 320-point k-mesh for the density of states, spin-polarised): 5.7 min on 16 vCPUs (AMD EPYC)."]}}